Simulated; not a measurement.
{"material": "amorphous Pr₀.₆Al₀.₄O₁.₅ on Si", "family": "amorphous insulators on silicon, germanium and other cubic channels", "design": {"channel": "Si", "host": "Pr", "guest": "Al", "share": 0.4, "nitrogen": 0}, "what": "one cell of amorphous Pr₀.₆Al₀.₄O₁.₅", "formula": "Al16Pr24O60", "method": "Quenched from the melt with the learned potential PET-MAD, which also gave the vibrations, and relaxed with its cell in r²SCAN (our DFT code). The gap with vibrations is from one snapshot, so its difference from the gap at rest is noisy. A gap is at Γ. It passes over one filled level for every 20 anions, and up to as many empty ones that are spread over fewer than ten atoms. The optical permittivity is from r²SCAN in VASP.", "check_against_measurements": {"summary": "This method failed its check, against internal photoemission from one group on 12 channels and photoemission from seven groups on silicon. Between channels, a change in the insulator's conduction edge over the channel's valence edge was 0.68 eV off (root mean square), where 0.5 was allowed and predicting no change gives 0.70. A change of insulator was 0.69 eV off for electrons, against 0.64, and 0.87 for holes, against 0.92. Without silica, both were about twice as far off as predicting no change. Against internal photoemission, the conduction edges of insulators other than silica lay 0.5 eV too low on silicon, on average, and 0.5 eV too high on germanium. Barriers for holes were 0.7 eV too high on average, and Al₂O₃'s and HfO₂'s on silicon 0.9 to 2.3 eV too high. Nine of the alloy channels weren't compared, SiGe among them. The channel's gap, which the barrier for electrons subtracts, is unchecked, as are the density, the permittivity and the bonds.", "properties": {}}, "known_limit": "Where our DFT code holds a lanthanide's 4f shell in the core, it uses pslibrary's PAW files with an added f projector. That projector was set by agreement with VASP, so a repeat in VASP isn't wholly independent.", "caveats": ["The learned potential treated Pr as La. DFT has Pr with its 4f shell in the core, so the edges leave out any 4f levels.", "By our own rule, a cell is partly crystallised if its cations' strongest Bragg peak is over half a perfect crystal's. Glassy ones have 0.15 to 0.4 of it, and some lie between.", "The hybrid's gaps of these glasses can miss those of real films by about 2 eV either way. Silica's is 9.9 eV against a measured 8.9 (Afanas'ev and Stesmans, 2000)."], "quench_ps": 13.8, "partly_crystallised": false, "density_g_cm3": 5.084, "optical_permittivity_zz": 3.464, "gap_ev": {"r2scan": 4.017, "hse06": 4.978, "dielectric_dependent_pbe0": 6.054, "dielectric_dependent_pbe0_with_vibrations": 5.705}, "cations": {"Al": {"anions_around": 4.0, "median_bond_angstrom": 1.764}, "Pr": {"anions_around": 6.458, "median_bond_angstrom": 2.449}}, "largest_force_left_ev_angstrom": 0.013, "structure_from_learned_potential": {"lattice_angstrom": [[11.691, 0.0, 0.0], [0.0, 11.691, 0.0], [0.0, 0.0, 11.691]], "sites_fractional": [["Al", 0.9951, 0.6941, 0.3165], ["O", 0.3563, 0.5246, 0.5205], ["O", 0.9869, 0.9051, 0.9098], ["Pr", 0.8099, 0.7958, 0.5454], ["Al", 0.6291, 0.018, 0.7637], ["Pr", 0.3209, 0.2638, 0.965], ["Pr", 0.878, 0.0825, 0.8457], ["Pr", 0.1315, 0.9655, 0.7969], ["O", 0.8652, 0.947, 0.1852], ["O", 0.2135, 0.27, 0.5948], ["O", 0.883, 0.2111, 0.6916], ["Pr", 0.2914, 0.3727, 0.4118], ["O", 0.4088, 0.4388, 0.0385], ["Pr", 0.5465, 0.3588, 0.163], ["O", 0.3838, 0.7785, 0.4381], ["Pr", 0.7855, 0.5141, 0.284], ["Pr", 0.0746, 0.3178, 0.7453], ["O", 0.1051, 0.0588, 0.6004], ["Al", 0.5752, 0.2705, 0.8412], ["Pr", 0.0144, 0.1978, 0.1], ["O", 0.3064, 0.0899, 0.8233], ["O", 0.7034, 0.9506, 0.6531], ["Pr", 0.7104, 0.8327, 0.2622], ["O", 0.9518, 0.9501, 0.4266], ["Pr", 0.6007, 0.6403, 0.03], ["Al", 0.28, 0.73, 0.8194], ["O", 0.9983, 0.2195, 0.4583], ["O", 0.5784, 0.6135, 0.8443], ["Pr", 0.3951, 0.1677, 0.6514], ["Al", 0.393, 0.9775, 0.876], ["Al", 0.3442, 0.5396, 0.1308], ["O", 0.6893, 0.9785, 0.4145], ["Pr", 0.9418, 0.7813, 0.0553], ["O", 0.0336, 0.3939, 0.0613], ["Al", 0.2186, 0.0996, 0.262], ["Al", 0.072, 0.4708, 0.1862], ["O", 0.1643, 0.7712, 0.73], ["Al", 0.0539, 0.931, 0.537], ["O", 0.7012, 0.0089, 0.8924], ["O", 0.7011, 0.4712, 0.0968], ["Al", 0.5905, 0.3433, 0.4763], ["O", 0.0618, 0.1549, 0.8868], ["O", 0.631, 0.6475, 0.2507], ["O", 0.9715, 0.8735, 0.6479], ["O", 0.8508, 0.7126, 0.3577], ["Pr", 0.4694, 0.5134, 0.7327], ["Pr", 0.2309, 0.6752, 0.5532], ["O", 0.5873, 0.1806, 0.2221], ["O", 0.311, 0.9799, 0.2953], ["O", 0.5457, 0.2319, 0.984], ["O", 0.4637, 0.2599, 0.4721], ["O", 0.6125, 0.424, 0.3511], ["Pr", 0.633, 0.0676, 0.0663], ["O", 0.4073, 0.6766, 0.1141], ["O", 0.3857, 0.4805, 0.2656], ["Pr", 0.5073, 0.8336, 0.6078], ["Al", 0.9769, 0.3374, 0.3694], ["O", 0.9121, 0.4424, 0.4586], ["O", 0.5933, 0.1612, 0.737], ["O", 0.3015, 0.8585, 0.8982], ["O", 0.0071, 0.6014, 0.9604], ["O", 0.9259, 0.4434, 0.7919], ["O", 0.5412, 0.9276, 0.2082], ["O", 0.8418, 0.2033, 0.9997], ["O", 0.5934, 0.4476, 0.586], ["O", 0.1782, 0.8703, 0.4838], ["Pr", 0.8391, 0.4057, 0.9684], ["O", 0.7542, 0.7572, 0.0689], ["Al", 0.9838, 0.946, 0.2774], ["Al", 0.132, 0.174, 0.5087], ["O", 0.0473, 0.8119, 0.2413], ["Al", 0.3104, 0.9122, 0.4323], ["O", 0.2445, 0.1818, 0.1392], ["Al", 0.9857, 0.5513, 0.5288], ["O", 0.8958, 0.3298, 0.2452], ["O", 0.0943, 0.5246, 0.6308], ["O", 0.9765, 0.5828, 0.2163], ["Pr", 0.0065, 0.6481, 0.7711], ["O", 0.4001, 0.996, 0.5233], ["O", 0.6865, 0.3687, 0.8285], ["Pr", 0.5062, 0.6043, 0.3953], ["O", 0.7084, 0.2551, 0.5026], ["O", 0.0774, 0.0552, 0.2384], ["O", 0.1083, 0.3951, 0.3129], ["O", 0.4366, 0.3162, 0.7912], ["Pr", 0.7813, 0.3964, 0.6548], ["O", 0.3805, 0.7051, 0.7074], ["O", 0.6277, 0.7211, 0.5111], ["Al", 0.1397, 0.5148, 0.9688], ["O", 0.1839, 0.3884, 0.8906], ["O", 0.0627, 0.644, 0.4383], ["Pr", 0.3703, 0.8679, 0.1327], ["O", 0.8775, 0.6172, 0.6129], ["O", 0.4923, 0.9557, 0.7682], ["O", 0.2277, 0.6117, 0.8882], ["Pr", 0.528, 0.0718, 0.3652], ["O", 0.227, 0.1698, 0.393], ["O", 0.4481, 0.9998, 0.0103], ["Pr", 0.8212, 0.1045, 0.5227], ["O", 0.1942, 0.5325, 0.1154]]}, "structure_after_r2scan": {"lattice_angstrom": [[11.789, -0.455, 0.056], [-0.455, 11.338, 0.053], [0.056, 0.053, 11.682]], "sites_fractional": [["Al", 0.9974, 0.7023, 0.3202], ["O", 0.361, 0.5285, 0.5214], ["O", 0.9819, 0.8391, 0.8735], ["Pr", 0.7819, 0.7778, 0.5391], ["Al", 0.6266, 0.0402, 0.7671], ["Pr", 0.3195, 0.2793, 0.9652], ["Pr", 0.8677, 0.9961, 0.7949], ["Pr", 0.139, 0.9682, 0.7961], ["O", 0.9109, 0.9578, 0.1656], ["O", 0.2431, 0.2673, 0.6058], ["O", 0.8628, 0.171, 0.678], ["Pr", 0.2902, 0.3712, 0.4106], ["O", 0.4158, 0.4611, 0.0379], ["Pr", 0.5156, 0.3503, 0.1848], ["O", 0.3911, 0.7928, 0.4353], ["Pr", 0.7708, 0.5351, 0.2727], ["Pr", 0.0528, 0.2899, 0.7409], ["O", 0.1194, 0.0476, 0.6093], ["Al", 0.5669, 0.3069, 0.8558], ["Pr", 0.9628, 0.1745, 0.1251], ["O", 0.3025, 0.1083, 0.8315], ["O", 0.6886, 0.9531, 0.6605], ["Pr", 0.7379, 0.8514, 0.2337], ["O", 0.9932, 0.9757, 0.4019], ["Pr", 0.5931, 0.628, 0.0219], ["Al", 0.2681, 0.7344, 0.8087], ["O", 0.0278, 0.2507, 0.5174], ["O", 0.5709, 0.6605, 0.8387], ["Pr", 0.4166, 0.1947, 0.6481], ["Al", 0.3862, 0.9946, 0.8764], ["Al", 0.3398, 0.5472, 0.1303], ["O", 0.7108, 0.9457, 0.4136], ["Pr", 0.9645, 0.7567, 0.0548], ["O", 0.9904, 0.3759, 0.1073], ["Al", 0.2533, 0.1203, 0.2583], ["Al", 0.0672, 0.4734, 0.1955], ["O", 0.1564, 0.7713, 0.7136], ["Al", 0.0582, 0.9279, 0.5271], ["O", 0.6992, 0.0058, 0.8894], ["O", 0.6874, 0.466, 0.1053], ["Al", 0.5886, 0.3308, 0.4628], ["O", 0.0277, 0.1139, 0.8574], ["O", 0.6364, 0.6708, 0.2566], ["O", 0.9386, 0.8909, 0.6186], ["O", 0.854, 0.7276, 0.3539], ["Pr", 0.4942, 0.5397, 0.7046], ["Pr", 0.225, 0.6689, 0.5503], ["O", 0.6104, 0.191, 0.229], ["O", 0.3369, 0.9982, 0.3008], ["O", 0.5323, 0.2562, 0.9935], ["O", 0.4545, 0.2559, 0.4356], ["O", 0.6093, 0.4416, 0.3586], ["Pr", 0.6316, 0.099, 0.0545], ["O", 0.4117, 0.6881, 0.1182], ["O", 0.3754, 0.4935, 0.2671], ["Pr", 0.5018, 0.8466, 0.6189], ["Al", 0.9855, 0.3268, 0.3943], ["O", 0.8964, 0.4341, 0.4482], ["O", 0.6092, 0.1942, 0.7594], ["O", 0.2925, 0.8653, 0.8892], ["O", 0.9946, 0.5713, 0.963], ["O", 0.9163, 0.4127, 0.7865], ["O", 0.5678, 0.9385, 0.1963], ["O", 0.8097, 0.2099, 0.0205], ["O", 0.5802, 0.3906, 0.599], ["O", 0.184, 0.8683, 0.4816], ["Pr", 0.8337, 0.4078, 0.9755], ["O", 0.7791, 0.7241, 0.0716], ["Al", 0.0308, 0.9544, 0.2575], ["Al", 0.1499, 0.1726, 0.5256], ["O", 0.0708, 0.8106, 0.2349], ["Al", 0.3184, 0.9252, 0.4372], ["O", 0.3259, 0.231, 0.1745], ["Al", 0.9704, 0.5454, 0.5288], ["O", 0.9126, 0.2145, 0.3163], ["O", 0.0814, 0.5197, 0.6252], ["O", 0.9768, 0.5878, 0.2191], ["Pr", 0.9978, 0.6391, 0.7702], ["O", 0.4104, 0.0099, 0.5298], ["O", 0.6775, 0.4149, 0.8389], ["Pr", 0.4934, 0.6264, 0.3846], ["O", 0.6809, 0.2149, 0.4834], ["O", 0.1296, 0.0592, 0.1912], ["O", 0.1035, 0.4042, 0.3239], ["O", 0.4355, 0.3444, 0.7992], ["Pr", 0.7616, 0.3429, 0.6696], ["O", 0.3693, 0.7083, 0.7031], ["O", 0.5955, 0.6855, 0.5556], ["Al", 0.1315, 0.5078, 0.9643], ["O", 0.1552, 0.3685, 0.9083], ["O", 0.0526, 0.6505, 0.4437], ["Pr", 0.3862, 0.8814, 0.1421], ["O", 0.8686, 0.613, 0.6127], ["O", 0.4823, 0.9887, 0.764], ["O", 0.2038, 0.614, 0.8779], ["Pr", 0.5551, 0.0678, 0.3696], ["O", 0.2118, 0.1677, 0.3925], ["O", 0.4421, 0.0165, 0.0092], ["Pr", 0.8424, 0.1009, 0.4855], ["O", 0.1886, 0.5259, 0.1091]]}, "run_times": ["r²SCAN and HSE06 on the channel's crystal in our DFT code (8 atoms): 26 s on 16 vCPUs (Intel Xeon).", "melt, quench and vibrations of the glass with PET-MAD, 6 runs (100 atoms): 1,958 to 5,308 s each on 4 vCPUs (AMD EPYC).", "r²SCAN relaxation of the glass in our DFT code, 6 runs (100 atoms): 185 to 759 s each on 16 vCPUs (AMD EPYC, Intel Xeon).", "levels of the glass in our DFT code, once with HSE06 and twice with dielectric-dependent PBE0, 6 runs (100 atoms): 222 to 476 s each on 16 vCPUs (AMD EPYC, Intel Xeon).", "melt and quench of the insulator on the channel with PET-MAD, 10 runs (219 atoms): 736 to 1,455 s each on 16 vCPUs (AMD EPYC, Intel Xeon).", "r²SCAN relaxation of the stack in our DFT code, 10 runs (219 atoms): 156 to 563 s each on 16 vCPUs (AMD EPYC, Intel Xeon)."]}